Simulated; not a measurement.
{"formula": "CeCuPb", "space_group": "P6_3/mmc", "property": "a calculation that gave no result", "of": {"calculation": "magnetocrystalline anisotropy", "settings": {"functional": "r2SCAN", "self-consistent": false}}, "method": {"name": "magnetocrystalline anisotropy, for the crystal as relaxed in r²SCAN", "program": "dft"}, "notes": ["The remaining notes are on the crystal's structure and ground state.", "r²SCAN leaves the 4f electron of trivalent Ce at the Fermi level, which can make an insulator a metal. A partly filled 4f shell has several states in r²SCAN, and a calculation can end in one that is up to 0.1 eV per atom above the lowest.", "r²SCAN can give a metal moments that are too large, or that the real one lacks, and can choose the wrong order."], "caution": "The crystal's structure or ground state is in some doubt; see the notes after the results.", "structure": {"cell": {"a": 4.617, "c": 8.194}, "sites": [["Ce", "2a", 0, 0, 0], ["Cu", "2c", "1/3", "2/3", 0.25], ["Pb", "2d", "1/3", "2/3", 0.75]], "relaxed_in": "r²SCAN", "starting_structure": "a calculated one from the Open Quantum Materials Database"}, "ground_state": {"method": "r²SCAN", "program": "dft", "energy_above_hull_meV_per_atom": 45, "magnetic_order": "antiferromagnetic", "kind_of_order_is_decided_in_this_method": false}, "notes_on_the_results": {"notes": ["The anisotropy is not settled, since the spins' response to spin–orbit coupling could not be solved.", "The remaining notes are on the crystal's structure and ground state.", "The crystal lies 45 meV per atom above another structure of this formula, one from OQMD in space group F-43m.", "The magnetic order is undecided, since the lowest states are too close to rank with confidence.", "Spin–orbit coupling takes the ground state's density of states at the Fermi level from 0.13 to 0.15 per eV per atom."]}, "run_times": {"this_calculation": ["r²SCAN single point with force-theorem magnetic anisotropy, stopped by an error (12 atoms, 128 k-points, spin-polarised): 89 s on 16 vCPUs (AMD EPYC)."]}}